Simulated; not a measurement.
{"formula": "In4SnBr6", "space_group": "P4/mnc", "property": "Mössbauer parameters", "of": {"nucleus": "119Sn"}, "method": {"name": "r²SCAN+rVV10", "program": "dft", "known_error": "In our tests its isomer shifts missed 27 measured ones by 0.12 mm/s on average, and its splittings were typically a quarter off, and too large for tin(II)."}, "notes": ["The parameters are for atoms at rest. Velocities are for the γ ray of 23.87 keV. The splitting has the sign of eQVzz, for the excited level's tabulated quadrupole moment Q of −132 mb (Stone, IAEA, INDC(NDS)-0833, 2021).", "The isomer shift is against CaSnO₃ or SnO₂, from the density at the nucleus by a straight line that is fitted to the measured shifts of 27 sites. How well it ranks similar crystals hasn't been tested.", "Spin–orbit coupling is left out, which can move the gradients at and beside In and Sn. In our tests it moved some heavy elements' by next to nothing, and Bi's in Bi₂Se₃ by over half.", "The remaining notes are on the crystal's structure and ground state.", "The gap of a halide in r²SCAN+rVV10 is typically 25 to 35% too narrow, by our tests."], "structure": {"cell": {"a": 8.505, "c": 9.575}, "sites": [["In", "8g", 0.1473, 0.6473, 0.25], ["Sn", "2a", 0, 0, 0], ["Br", "4e", 0, 0, 0.3029], ["Br", "8h", 0.1552, 0.3125, 0]], "relaxed_in": "r²SCAN+rVV10", "starting_structure": "a calculated one from the Alexandria database"}, "values": {"sites": {"Sn": {"isomer_shift_mm_per_s": 4.23, "quadrupole_splitting_mm_per_s": 0.33, "Vzz_1e21_V_per_m2": -4.04, "asymmetry": 0, "Vzz_axis": "along c (towards a neighbouring Br)"}}}, "ground_state": {"method": "r²SCAN+rVV10", "program": "dft", "energy_above_hull_meV_per_atom": 37, "magnetic_order": "none"}, "notes_on_the_results": {"notes": ["By Löwdin's projections, Sn's valence shell holds 1.94 s and 1.50 p electrons, of which the p orbital along the axis of Vzz holds 0.52 electrons, and the two across it 0.49 each on average. These counts move charge from anions to cations, so they compare only between sites with like neighbours, and to about 0.03 electron. In our tests an imbalance of under 0.2 electron followed the gradient poorly. In a few test crystals an s electron was worth about +3.6 mm/s of shift, and a p electron −0.4."]}, "run_times": {"this_property": ["r²SCAN+rVV10 single point with electric field gradients (22 atoms, 54 k-points): 45 s on 4 vCPUs (Intel Xeon).", "r²SCAN+rVV10 single point (22 atoms, 54 k-points): 50 s on 4 vCPUs (Intel Xeon).", "Together these used 6.3 vCPU-minutes."]}}